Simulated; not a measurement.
{"film": "amorphous Ga–Zn oxide (Ga:Zn = 1:2)", "defect": "one added H", "method": "Plane-wave PAW DFT in VASP 6.6.1, with the potentials In_d, Ga_d_GW, Zn, O and H, at 450 eV, in a periodic amorphous cell of about 72 metal atoms, made self-consistent at the one k-point (¼, ¼, ¼). Each run begins with a rough one in PBEsol, which in a charged cell gives a BRMIX warning, as it starts from neutral atoms. Every run is a single point at a structure that r²SCAN relaxed in our DFT code, in a cell that a learned potential had quenched. A defect's structure is a minimum from a search about one site. It needn't be the lowest there, nor its charge the stable one. The cell has one defect for about 100 O, and a uniform background cancels any charge. Its O are matched to the perfect film's by the least movement, which also names any vacant site, and a distance from the defect is from the nearest of that site and its H. r²SCAN and LAK are meta-GGAs, and HSE06 is a screened hybrid. A shift is a core electron's binding energy, as XPS sees it, less its element's mean in the perfect cell. An initial-state shift has no hole, and is that of the depth of r²SCAN's 1s level, for the metals too. A shift with the hole comes from the cost in total energy of taking an electron from one atom's O 1s, In 3d, Ga 2p or Zn 2p shell and out of the cell, while the valence electrons relax, without spin, and the atoms and the other core electrons are held. That cost less the 1s level's depth is set against its mean over eight O, or two atoms of that metal, drawn at random from the perfect cell, and the difference is added to the initial-state shift. A defect's cell is aligned with the perfect one on the levels of the half of the atoms that lie furthest from the defect. The atoms described are any hydroxyl's O, the nearest metal to any H on metal and, where electrons are trapped, the nearby metal or pair of metals whose spheres gain most s electrons in r²SCAN. Beside an H, those must also match the metals that hold the electrons in our DFT code. If that leaves no O or no metal, the most changed one is added, which is that within 4 Å whose 1s level the defect moves most, up or down. In, Ga and Zn count as bonded to O within 2.65, 2.35 and 2.5 Å, and to H within 2.45, 2.2 and 2.25, and H to O within 1.3.", "film's_making": "The film is modelled by 7 cubic, periodic and stoichiometric cells of 156 atoms, with no surface and no hydrogen of their own. A learned potential cooled each from a melt, at 30 K/ps from 1,900 to 700 K, at no pressure. Most compositions were cooled more slowly, but those like this one then tend to crystallise. 1 more of this film's cells was dropped for beginning to crystallise. r²SCAN relaxed the cells to zero pressure, though a cube keeps a shear stress of about 1 GPa, and aged them: it put a vacancy (neutral, and +2) or a proton at each O, or a hydride beside each metal atom, relaxed, undid that and relaxed again, and kept any form that was over 0.04 eV lower with no O–O or metal–metal bond. A wider search can still find lower ones. A sputtered or ALD film isn't made so, and its structure may differ.", "known_errors": "An initial-state shift can have the wrong sign beside a defect: in our first 450 or so defects, r²SCAN's hole added 0.4 to 1.0 eV at a hydroxyl, and took 0.3 to 1.0 eV from a metal with trapped electrons, 0.2 ± 0.1 from a hydride's metal and 0.1 ± 0.2 from an O beside a vacancy. Beside a charged defect that was alone, with no free carriers, the shifts would be roughly 0.2 eV higher for each positive charge and lower for each negative one, which can be 100% of them, and that isn't added. The few drawn atoms leave the zero of the shifts with a hole unsure by about 0.04 eV, or 8% of a shift of 0.5 eV. In five defects' cells, a cutoff of 600 eV or four k-points moved r²SCAN's shifts by at most 0.01 eV, or 2% of their mean size. Between gases, such shifts were within about 5% of those of PySCF with all electrons, though each metal had only two or three gases. No larger cell was tried, and no second code has repeated a film.", "lab_check": "Against hydroxyls' measured O 1s shifts in eight crystalline hydroxides and oxyhydroxides, r²SCAN's were 14% (0.16 eV) off on average, mostly too small, which passes our bar of 25%. LAK's and HSE06's were 12% off. In amorphous InGaZnO₄, ZnGa₂O₄ and ZnAl₂O₄, seven separations of O 1s from a metal's line, less the same in that metal's own oxide, were 92% (0.23 eV) off in r²SCAN, which misses that bar, though the sources themselves scatter by 0.1 to 0.3 eV. The shifts of metal–metal bonds in GaSe and InSe had the right sign and were 33% too small, but are too few for a test. No shift at a vacancy or a hydride was checked.", "series": "XPS shifts: added H atoms in amorphous Ga–Zn oxide (Ga:Zn = 1:2)", "cell": {"name": "cell 1, site 154", "atoms_with_no_defect": "Ga24 Zn48 O84", "side_Å": 12.56, "film's_density_g/cm³": 5.14}, "charge": "−1", "hydrogen_is": "a hydroxyl", "atoms_within_4_Å_of_the_defect_or_described_below,_by_their_numbers_in_this_cell,_xyz_in_Å": "H 156: 0.00 0.00 0.00; O 81: -0.45 0.59 0.68; O 126: 0.98 -1.18 -0.59; Ga 20: 0.98 0.79 1.90; O 147: -2.02 -1.46 -0.16; Ga 13: -0.34 -2.49 -0.03; Ga 17: -2.47 0.29 0.65; O 154: 2.59 0.53 1.02; Zn 34: 2.82 -1.20 0.07; O 79: 0.63 2.56 -1.67; Zn 69: 1.42 -1.37 -2.44; O 119: -0.06 -2.56 1.83; Zn 28: 0.33 3.14 0.16; Zn 37: -1.43 2.09 -1.99; O 102: -2.92 1.22 -0.92; O 142: 0.94 2.63 2.05; O 107: 0.95 -0.23 3.41; O 86: -0.93 0.72 -3.42; O 85: -2.57 1.86 1.85; Zn 50: 1.67 -2.04 2.61; Zn 61: 0.92 1.51 -3.30; Zn 41: -0.04 -4.28 -1.54", "about_this_form": ["Its H is bonded as at charge +1, and metals nearby trap the two further electrons. Except in Ga-rich films with no In, such forms nearly always lie over their site's form at +1 in HSE06, even with the Fermi level at the conduction edge."], "atoms": [{"line": "O 1s of atom 81", "is": "a hydroxyl's O", "neighbours_(and_how_many_O_each_metal_has)": "Ga at 1.89 Å (4 O), Ga at 2.05 Å (5 O); H at 1.008 Å", "from_the_defect_Å": 1.01, "in_the_perfect_film": "Ga at 1.84 Å (4 O), Ga at 1.89 Å (4 O), Ga at 2.00 Å (5 O)", "moved_from_there_Å": 0.49, "initial-state_shift_in_r²SCAN_eV": 0.81, "of_which_the_change_from_the_perfect_film_eV": 0.39, "shift_with_the_hole_eV": {"r²SCAN": 1.28, "LAK": 1.41, "HSE06": 1.32}}, {"line": "Zn 2p of atom 41", "is": "a metal with a share of the trapped electrons", "neighbours": "O at 2.00, 2.01 and 2.04 Å; nearest metal Ga at 2.36 Å", "from_the_defect_Å": 4.55, "in_the_perfect_film": "O at 1.96, 1.98, 2.01 and 2.12 Å; nearest metal Zn at 3.06 Å", "moved_from_there_Å": 0.38, "s_electrons_gained_in_r²SCAN": 0.14, "initial-state_shift_in_r²SCAN_eV": 0.22, "of_which_the_change_from_the_perfect_film_eV": -0.17, "shift_with_the_hole_eV": {"r²SCAN": -0.36, "LAK": -0.42, "HSE06": -0.49}}, {"line": "Ga 2p of atom 13", "is": "a metal with a share of the trapped electrons", "neighbours": "O at 1.89, 1.94 and 1.97 Å; nearest metal Zn at 2.36 Å", "from_the_defect_Å": 2.51, "in_the_perfect_film": "O at 1.83, 1.83, 1.87 and 1.89 Å; nearest metal Ga at 2.94 Å", "moved_from_there_Å": 0.9, "s_electrons_gained_in_r²SCAN": 0.12, "initial-state_shift_in_r²SCAN_eV": -0.44, "of_which_the_change_from_the_perfect_film_eV": -0.7, "shift_with_the_hole_eV": {"r²SCAN": -0.78, "LAK": -0.83, "HSE06": -0.86}}], "other_atoms_within_4_Å": {"columns": "the atom (and its neighbours), its distance from the defect in Å, its initial-state shift in r²SCAN, and the change in that from the perfect film, in eV", "rows": ["O 126 (GaZn2, was GaZn3) 1.64 -0.27 -1.31", "Ga 20 (4 O) 2.28 0.40 0.07", "O 147 (Ga3) 2.50 -0.09 -0.18", "Ga 17 (5 O) 2.57 0.13 0.02", "O 154 (Ga2Zn) 2.84 0.21 -0.32", "Zn 34 (4 O) 3.06 0.09 -0.61", "O 79 (Zn4) 3.12 -0.35 -0.15", "Zn 69 (4 O) 3.14 -0.30 -0.45", "O 119 (GaZn2) 3.15 -0.34 -0.34", "Zn 28 (4 O) 3.16 0.32 -0.05", "Zn 37 (5 O, was 4 O) 3.21 0.21 -0.08", "O 102 (GaZn3) 3.30 -0.17 -0.11", "O 142 (GaZn3) 3.47 0.68 -0.23", "O 107 (GaZn3) 3.55 0.41 0.08", "O 86 (Zn4) 3.61 -0.42 -0.07", "O 85 (Ga3) 3.67 -0.06 -0.03", "Zn 50 (4 O) 3.71 -0.01 -0.12", "Zn 61 (4 O) 3.74 -0.46 -0.05"]}, "initial-state_shifts_in_r²SCAN_of_the_cell's_83_O_other_than_a_hydroxyl's": {"mean_change_from_the_perfect_film_of_the_10_within_4_Å_eV": -0.27, "greatest_eV": {"here": 0.82, "at_the_same_sites_in_the_perfect_film": 1.04}, "number_over_+0.8_eV": {"here": 1, "at_the_same_sites_in_the_perfect_film": 3}}, "rough_addition_to_the_shifts_beside_the_defect_if_it_were_alone,_with_no_background_or_free_carriers,_as_a_point_charge_in_the_film's_calculated_static_permittivity_eV": -0.26, "mean_seconds_for_one_hole_on_16_vCPUs,_with_the_last_two_starting_from_r²SCAN's_orbitals": {"the start in PBEsol": 224, "r²SCAN": 285, "LAK": 311, "HSE06": 2317}, "run_times": ["r²SCAN ground state, with core levels and field gradients, in VASP, 2 runs (156 to 157 atoms): 408 to 458 s each on 16 vCPUs (AMD EPYC, Intel Xeon).", "single points with a core hole in r²SCAN, then LAK, then HSE06, in VASP, 3 runs (157 atoms): 2,601 to 3,428 s each on 16 vCPUs (AMD EPYC, Intel Xeon).", "LAK ground state, with core levels and field gradients, in VASP (157 atoms): 492 s on 16 vCPUs (Intel Xeon).", "HSE06 ground state, with core levels and field gradients, in VASP (157 atoms): 3,210 s on 16 vCPUs (Intel Xeon)."]}